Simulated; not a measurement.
{"formula": "Sc2GeO5", "space_group": "C2/c", "property": "refractive index and optical absorption", "method": {"name": "r²SCAN by independent particles, moved to HSE06's gap, without excitons, local fields, phonons or spin–orbit coupling", "program": "dft", "known_error": "In our tests on 54 crystals with direct gaps over 1.2 eV, it missed the refractive index measured below the gap by 3% on average, while Abbe numbers were about a quarter too high, and absorption near the edge was often only half the measured."}, "notes": ["The onsets share the error of HSE06's gap. In our tests on 19 crystals other than halides to which it gave over 6 eV, HSE06 missed the measured gap, mostly an edge of absorption, by 0.65 eV on average, and was usually too narrow.", "The remaining notes are on the crystal's structure and ground state.", "A crystal with this formula and space group has been made, but this one began from another, predicted structure, and needn't have the same arrangement of atoms.", "The gap in r²SCAN is typically 20 to 30% too narrow, by our tests."], "values": {"refractive_index_at_long_wavelengths": 1.88, "electronic_permittivity": 3.53, "refractive_index_at_589_nm": 1.91, "refractive_index_at_589_nm_by_polarisation": {"along b": 1.9, "at 50° from c": 1.9, "at 20° from a": 1.94}, "birefringence_at_long_wavelengths": 0.039, "birefringence_at_589_nm": 0.042, "abbe_number": 42, "onset_of_direct_absorption_at_1_per_μm_eV": 6.19, "onset_above_band_gap_eV": 0.08, "onset_of_direct_absorption_at_10_per_μm_eV": 6.48, "direct_absorption_at_589_nm_per_μm": 0, "efficiency_of_an_ideal_solar_cell_0.5_μm_thick_by_direct_absorption_percent": 0.0}, "structure": {"cell": {"a": 13.959, "b": 6.533, "c": 10.139, "beta": 120.41}, "sites": [["Sc", "8f", 0.0476, 0.2521, -0.0041], ["Sc", "8f", 0.1384, 0.3808, 0.3477], ["Ge", "8f", 0.1824, 0.1022, 0.8117], ["O", "8f", 0.0108, 0.4025, 0.3894], ["O", "8f", 0.0748, 0.0344, 0.6302], ["O", "8f", 0.131, 0.3058, 0.8701], ["O", "8f", 0.1981, 0.3346, 0.1933], ["O", "8f", 0.2028, 0.0902, 0.4412]], "relaxed_in": "r²SCAN", "starting_structure": "a calculated one from the Alexandria database"}, "ground_state": {"method": "r²SCAN", "program": "dft", "energy_above_hull_meV_per_atom": 44, "magnetic_order": "none"}, "notes_on_the_results": {"notes": ["Every transition is moved up by 1.08 eV, which makes the least direct gap 6.12 eV, as in HSE06. That is also its band gap, to within 0.02 eV.", "The transition across r²SCAN's least direct gap, at Γ, is weak: its Kane energy 2|p|²/m is 0.94 eV, as a mean over polarisations. The first transition at that point whose mean Kane energy is 1 eV or more lies 0.48 eV higher.", "Some polarisation reaches 1 per μm at 6.13 eV, and at 6.26 eV all of them do, a spread of 0.13 eV. The first polarisation lies nearly perpendicular to the bc plane and the last along b, 90° apart.", "Up to 13 eV, the mean ε₂, smoothed, has a peak of 6.0 at 8.1 eV.", "The remaining notes are on the crystal's structure and ground state.", "The crystal lies 44 meV per atom above another structure of this formula, one from the Materials Project in space group C2/c too but with its atoms arranged differently."]}, "run_times": {"this_property": ["HSE06 single point with band energies (32 atoms, 16 k-points, bands at 5 k-points): 45 s on 16 vCPUs (AMD EPYC).", "r²SCAN single point with independent-particle optics, 2 runs (32 atoms, 48 k-points): 19 s (1 k-point for the optics, 98 empty bands) and 13 min (129 empty bands) on 16 vCPUs (AMD EPYC).", "Together these used 3.9 vCPU-hours."]}}